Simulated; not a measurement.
{"formula": "LaMg3Pt", "space_group": "P2_1/m", "property": "orbital make-up of the electronic states", "method": {"name": "r²SCAN, with Löwdin's projections of the states", "program": "our DFT code", "known_error": "In our tests on 61 crystals, our DFT code and VASP agreed within 0.05 eV on a centre and 1 point on a share nine times in ten, but another choice of orbitals often changes a share by 10 to 60% of itself, and typically moves a centre by 0.1 eV, or by 0.3 for an early metal's d and 0.7 for a metal's p."}, "notes": ["Our DFT code projects the states on free atoms' orbitals, made orthogonal by Löwdin's method, and our own script averages over energy, so counts and shares are approximate.", "A shell's centre is the mean energy of the middle 80% of its filled states, over all its element's atoms, and its marks are the means around their 10% and 90% points. Its count includes its share of the bonds, so a formally empty shell has one too.", "Energies are from the Fermi level, and states are counted down to −12 eV, or −17 for La 5d. A shell may have gaps between its marks, so its centre is a mean and needn't be a level. Weight in a distant band can pull a mark far out, and the centre too.", "Densities of states are of both spins, and are converged to about 5%, except beside narrow peaks and in dips. Those at the Fermi level are averaged over about 0.1 eV, so beside a steep edge they take in its tail.", "The d shell of La is wide enough to take in part of the neighbours' states, so its weight in the filled states and at the Fermi level can be too high.", "The f shell of La is empty in the free atom, so its count is mixed in from other states, and its weight in the filled states and at the Fermi level depends much on the projection.", "These states are calculated without spin–orbit coupling, which would split Pt 5d."], "caution": "Some of these results are doubtful; see the notes after them.", "structure": {"cell": {"a": 5.671, "b": 6.007, "c": 7.449, "beta": 110.41}, "sites": [["La", "2e", 0.09, 0.25, 0.3852], ["Mg", "2e", 0.0409, 0.25, 0.8869], ["Mg", "4f", 0.4801, 0.5047, 0.2023], ["Pt", "2e", 0.6749, 0.25, 0.53]], "relaxed_in": "r²SCAN", "starting_structure": "a calculated one from the Alexandria database"}, "values": {"filled_shells": {"La 5d": {"electrons_per_atom": 2.6, "centre_eV": -2.22, "lower_mark_eV": -4.5, "upper_mark_eV": -0.3}, "La 4f": {"electrons_per_atom": 0.2, "centre_eV": -1.92, "lower_mark_eV": -3.9, "upper_mark_eV": -0.2}, "Pt 5d": {"electrons_per_atom": 9.2, "centre_eV": -3.49, "lower_mark_eV": -4.2, "upper_mark_eV": -2.5}}, "states_at_the_fermi_level_per_eV_per_atom": 0.46, "mean_states_per_eV_per_atom_in_ranges_from_the_fermi_level": {"−1.5 to 0 eV": 0.46, "−0.3 to 0 eV": 0.49, "0 to 0.3 eV": 0.51, "0 to 1.5 eV": 0.61}, "shares_at_the_fermi_level_percent": {"La 5d": 37, "Pt 5d": 5, "La 4f": 4, "the rest": 54}, "states_at_the_fermi_level_per_eV_per_atom_of_its_element": {"La 5d": 0.85, "La 4f": 0.1, "Pt 5d": 0.12}}, "ground_state": {"method": "r²SCAN", "program": "our DFT code", "energy_above_hull_meV_per_atom": 56, "magnetic_order": "none"}, "notes_on_the_results": {"notes": ["Within 1.5 eV of the Fermi level the density of states, per eV and atom and averaged over about 0.1 eV, is highest (0.86) at +1.35 eV. Within 1.5 eV of the Fermi level it is lowest (0.32) at −1.30 eV.", "The rest of the states lies in shells that aren't named, such as most elements' outer s, or in no orbital, as between the atoms. At the Fermi level it is so large that the named shells are a poor description. Most metals' empty p shells aren't projected on, so their neighbours' counts and shares take in part of that weight."]}, "run_times": {"this_property": ["Our DFT code, r²SCAN single point with density of states (10 atoms, 210 k-points, 1,430-point k-mesh for the density of states): 37 s on 16 vCPUs (AMD EPYC)."]}}